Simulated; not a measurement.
{"formula": "GaAs", "space_group": "F-43m", "property": "point defect", "of": {"defect": "As on Ga's site"}, "method": {"name": "DD-RSH-CAM supercell at one k-point, with the atoms relaxed from where r²SCAN left them after a search in PBEsol, and corrected for its size, with r²SCAN's changes of energy in a larger supercell of 128 atoms", "program": "VASP 6.6.1, with our DFT code for the band gap and the permittivities, and pydefect 0.10.1 for the correction", "known_error": "This sort of defect wasn't checked systematically, but donors' levels deeper than 0.1 eV were 0.4 eV from measured ones on average, and anion vacancies' 0.2 eV; those tests had no larger supercell and no relaxation in the hybrid."}, "notes": ["Only the nearest neighbours are listed, so longer bonds may be left out."], "structure": {"cell": {"a": 5.666}, "sites": [["Ga", "4a", 0, 0, 0], ["As", "4c", 0.25, 0.25, 0.25]], "relaxed_in": "r²SCAN", "starting_structure": "a measured one from the Crystallography Open Database"}, "values": {"host_band_gap_eV": 1.53, "stable_charges": [2, 1, 0], "transition_levels": [{"charges": "+2/+1", "above_valence_band_eV": 0.53, "below_conduction_band_eV": 0.99}, {"charges": "+1/0", "above_valence_band_eV": 0.91, "below_conduction_band_eV": 0.62}], "capture_of_a_carrier": {"charge_before": 0, "captures": "hole", "zero_phonon_line_eV": 0.91, "relaxation_energy_eV": 0.19, "mean_phonon_energy_meV": 26, "huang_rhys_factor": 7.4, "classical_barrier_to_nonradiative_capture_eV": 0.69, "emission_peak_if_radiative_eV": 0.72, "emission_width_at_300_K_eV": 0.24}}, "ground_state": {"method": "r²SCAN", "program": "our DFT code", "energy_above_hull_meV_per_atom": 0, "magnetic_order": "none"}, "notes_on_the_results": {"notes": ["Charges from +2 to −4 were calculated, in a supercell of 54 atoms whose images lie 12.0 Å apart. There, at one mean-value k-point, away from Γ, VASP relaxed 26 defect structures with PBEsol, and then, with r²SCAN, the best at each charge that the defect held. A relaxation stops, often at its first step in the second functional, once it is predicted to gain under 4 meV more in the first or 8 meV in the second, and that gain is counted. One that runs out of steps may have up to 50 meV left. The size correction (after Kumagai and Oba) uses a static permittivity of 13.6.", "VASP then relaxed the perfect cell and seven of the defect's structures in DD-RSH-CAM, on the same lattice. The perfect cell's atoms hardly moved. The valence-band top is the perfect cell's highest level, moved by r²SCAN's step from its k-point to the true top, and the gap of 1.5 eV is DD-RSH-CAM's by our DFT code. DD-RSH-CAM's share of exact exchange falls from 100% at short range to 9% at long range, which is the inverse of the crystal's electronic permittivity, and is half way between at 0.4 Å.", "With r²SCAN, VASP also relaxed the states that are stable or nearly so in a larger supercell, of 128 atoms whose images lie 16.0 Å apart, and corrected them likewise. That changed their energies by −0.03 eV at +2, +0.01 eV at +1 and +0.02 eV at 0. DD-RSH-CAM wasn't run in that cell, and its energies at those charges are given the same changes.", "As the Fermi level rises through the gap, the defect's charge goes from +2 to +1, then 0. (+2/+1) lies 0.53 eV above the valence-band top and 0.99 eV below the conduction-band bottom. (+1/0) lies 0.91 eV above the valence-band top and 0.62 eV below the conduction-band bottom. No negative state was found to be stable in the gap (though the crossing (0/−1) lies only 0.29 eV inside the conduction band).", "Counting from the valence-band top, the study from r²SCAN's energies, in HSE06's gap of 1.4 eV, has (+2/+1) at 0.30 eV; (+1/0) at 0.73 eV. That puts (+2/+1) 1.05 eV and (+1/0) 0.62 eV below HSE06's conduction-band bottom.", "At a charge of +2, it has 4 As at 2.46 Å, where Ga had 4 As at 2.45 Å. At a charge of +1, with one unpaired electron and 78% of the atoms' spin on five As, it has 4 As at 2.48 to 2.54 Å, where Ga had 4 As at 2.45 Å. At a charge of 0, it has 4 As at 2.50 to 2.57 Å, where Ga had 4 As at 2.45 Å.", "The defect's own relaxation in DD-RSH-CAM gained 0.02 eV at +2, 0.01 eV at +1, 0.01 eV at 0, 0.02 eV at −1, 0.01 eV at −2, 0.01 eV at −3 and 0.02 eV at −4.", "At a charge of 0 the defect can capture a hole from the valence-band top, which frees 0.91 eV. The atoms then move, by 2.6 amu^½ Å in mass-weighted distance, and give 0.19 eV to phonons, so the emission peaks at 0.72 eV. Of that relaxation, 0.03 eV is the correction for the cell's size, mostly for the ions' polarisation beyond it. The motion and its forces are only those within the cell. By the forces that set off that motion, the phonons' mean energy is 26 meV, and so the Huang–Rhys factor is 7.4. That makes the band 0.16 eV wide at half its height in the cold, and 0.24 eV at 300 K. The two states' parabolas cross 0.69 eV up, which is the classical barrier to capture without light. Any error in DD-RSH-CAM's gap passes into these energies. Stiff modes rule the phonons' mean energy, so the Huang–Rhys factor is a lower bound. This hybrid's light wasn't checked against measurement.", "The remaining notes are on the crystal's structure and ground state.", "At its size, the gap in r²SCAN is typically 20 to 40% too narrow, by our tests, and can be under half the real one."]}, "run_times": {"this_property": ["Our DFT code, r²SCAN DFPT permittivity and Born charges with their ground state (2 atoms, 8×8×8 k-mesh, 8×8×8 k-mesh for the density and further k-points of its own for the field's response): 8 s on 4 vCPUs (Intel Xeon).", "Our DFT code, RPA@r²SCAN dielectric matrix at one q-point with its ground state (2 atoms, 2×2×2 k-mesh, 408 empty bands, 150 eV screening cutoff): 3 s on 4 vCPUs (Intel Xeon).", "Our DFT code, DD-RSH-CAM single point (2 atoms, 7×7×7 k-mesh): 7 s on 16 vCPUs (Intel Xeon).", "Our DFT code, DD-RSH-CAM's screened stand-in single point with band energies (2 atoms, 7×7×7 k-mesh, bands at 1 k-point): 9 s on 16 vCPUs (Intel Xeon).", "Our DFT code, r²SCAN single point (2 atoms, 6×6×6 k-mesh): 3 s on 4 vCPUs (AMD EPYC).", "Our DFT code, HSE06 single point with band energies (2 atoms, 7×7×7 k-mesh, bands at 1 k-point): 8 s on 16 vCPUs (AMD EPYC).", "Our DFT code, r²SCAN single point with band energies (2 atoms, 7×7×7 k-mesh, bands at 4 k-points): 4 s on 4 vCPUs (AMD EPYC).", "Our DFT code, r²SCAN DFPT Γ-point phonons, permittivity and Born charges with their ground state (2 atoms, 8×8×8 k-mesh, 8×8×8 k-mesh for the density and further k-points of its own for the field's response): 16 s on 4 vCPUs (Intel Xeon).", "pydefect, finite-size charge corrections, 38 runs: 1 to 4 s each on 4 vCPUs, summing to 81 s.", "Its runs, timed or not, include those on the perfect crystal, and the semilocal search for the defect's structures."]}}